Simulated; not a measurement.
{"formula": "C26H27NO4", "space_group": "P1", "property": "band gap", "method": {"name": "HSE06, without phonons or spin–orbit coupling, but for the values that name the coupling", "program": "dft", "known_error": "In our tests on crystals of molecules or rare-gas atoms, HSE06's gap was 2 to 4.6 eV narrower than our G₀W₀'s and 3.8 narrower than one measured band gap, though 0.3 above one edge of absorption."}, "notes": ["Coordinates of k are in the reciprocal axes of the conventional cell."], "values": {"band_gap_eV": 4.46, "gap_type": "direct", "valence_top_at": "zone-boundary point k = (0, 0.5, 0)", "conduction_bottom_at": "zone-boundary point k = (0, 0.5, 0)", "least_direct_gap_eV": 4.46, "band_gap_with_spin_orbit_eV": 4.46}, "structure": {"cell": {"a": 5.947, "b": 8.987, "c": 10.822, "alpha": 74.53, "beta": 72.79, "gamma": 76.1}, "sites": [["C", "1a", 0, 0, 0], ["C", "1a", -0.0182, 0.047, 0.5137], ["C", "1a", -0.0037, 0.8998, 0.491], ["C", "1a", 0.1027, 0.461, 0.601], ["C", "1a", 0.1071, 0.4812, 0.4584], ["C", "1a", 0.1168, 0.5277, 0.1905], ["C", "1a", 0.2652, 0.5705, 0.3607], ["C", "1a", 0.2682, 0.5975, 0.2284], ["C", "1a", 0.5163, 0.7894, 0.1664], ["C", "1a", 0.5232, 0.7933, 0.7935], ["C", "1a", 0.5839, 0.2218, 1.0013], ["C", "1a", 0.6049, 0.133, 0.4551], ["C", "1a", 0.6152, 0.2265, 0.7631], ["C", "1a", 0.6192, -0.0148, 0.4323], ["C", "1a", 0.6694, 0.5707, 0.6986], ["C", "1a", 0.6746, 0.172, 0.113], ["C", "1a", 0.6999, 0.1617, 0.8882], ["C", "1a", 0.7715, 0.3236, 0.5244], ["C", "1a", 0.7865, 0.165, 0.4955], ["C", "1a", 0.8149, 0.8686, 0.4495], ["C", "1a", 0.8645, 0.425, 0.6923], ["C", "1a", 0.8843, 0.0624, 0.112], ["C", "1a", 0.908, 0.0492, 0.8888], ["C", "1a", 0.9552, 0.4145, 0.422], ["C", "1a", 0.9632, 0.4373, 0.2872], ["C", "1a", 0.984, 0.4937, 0.0144], ["H", "1a", 0.0263, 0.5336, 0.9073], ["H", "1a", 0.0207, 0.3655, 0.0408], ["H", "1a", 0.1203, 0.0716, 0.5478], ["H", "1a", 0.147, 0.5629, 0.6189], ["H", "1a", 0.1599, 0.9116, 0.0009], ["H", "1a", 0.1484, 0.8092, 0.507], ["H", "1a", 0.2385, 0.3612, 0.6288], ["H", "1a", 0.3815, 0.6223, 0.3911], ["H", "1a", 0.3541, 0.7556, 0.8499], ["H", "1a", 0.3833, 0.8612, 0.2309], ["H", "1a", 0.4254, 0.3117, 1.0006], ["H", "1a", 0.4513, 0.2241, 0.4416], ["H", "1a", 0.4465, 0.3103, 0.7829], ["H", "1a", 0.505, 0.8704, 0.699], ["H", "1a", 0.4776, 0.9617, 0.4], ["H", "1a", 0.5851, 0.8507, 0.8508], ["H", "1a", 0.5782, 0.1327, 0.7291], ["H", "1a", 0.5969, 0.8645, 0.075], ["H", "1a", 0.6559, 0.7217, 0.2163], ["H", "1a", 0.583, 0.2211, 0.1997], ["H", "1a", 0.5944, 0.3925, 0.517], ["H", "1a", 0.7946, 0.5355, 0.0551], ["H", "1a", 0.8261, 0.754, 0.431], ["H", "1a", 0.8448, 0.3848, 0.259], ["H", "1a", 0.8898, 0.3837, 0.7927], ["H", "1a", 0.9567, 0.0251, 0.1984], ["H", "1a", 0.9991, 0.003, 0.8004], ["O", "1a", 0.1337, 0.5597, 0.0587], ["O", "1a", 0.4049, 0.6902, 0.1289], ["O", "1a", 0.5019, 0.603, 0.6484], ["O", "1a", 0.7043, 0.6577, 0.7719], ["N", "1a", 0.8023, 0.2977, 0.6586]], "relaxed_in": "r²SCAN+rVV10", "starting_structure": "a measured one from the Crystallography Open Database"}, "ground_state": {"method": "r²SCAN+rVV10", "program": "dft", "energy_above_hull_meV_per_atom": 193, "band_gap_eV": 3.6, "magnetic_order": "none"}, "notes_on_the_results": {"notes": ["The valence bands are as high at the zone-boundary point k = (0, 0.5, 0.5), to within 0.01 eV.", "The conduction bands are as low at Γ, to within 0.01 eV.", "Spin–orbit coupling doesn't change the gap in r²SCAN on this structure, and so is taken not to change HSE06's.", "The remaining notes are on the crystal's structure and ground state.", "Its volume ends 6% smaller than in the measured structure from which it began. The calculation leaves out thermal and zero-point expansion."]}, "run_times": {"this_property": ["HSE06 single point with band energies (58 atoms, 12 k-points, bands at 4 k-points): 30 s on 16 vCPUs (AMD EPYC).", "r²SCAN single point, 2 runs (58 atoms): 10 s (20 k-points) and 31 s (84 k-points) on 16 vCPUs (AMD EPYC).", "r²SCAN single point with band energies, 2 runs (58 atoms, 20 k-points): 15 s (bands at 14 k-points) and 41 s (bands at 84 k-points) on 16 vCPUs (AMD EPYC).", "r²SCAN+SOC single point with band energies (58 atoms, 20 k-points, with a search for the band edges over many further k-points): 2.6 min on 16 vCPUs (AMD EPYC).", "Together these used 75 vCPU-minutes.", "Of these, the runs added for a study of the band edges with spin–orbit coupling (methods run: r²SCAN, r²SCAN+SOC) used 67 vCPU-minutes.", "A calculation may also rest on runs that weren't added for it."]}}